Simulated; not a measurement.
{"subject": "Diffusion of one Sn adatom on monolayer 1T-ZrS₂", "series": ["Adatoms on monolayer 1T-ZrS₂, in which the adatom changes", "Sn adatoms on free-standing monolayers, in which the monolayer changes"], "substrate": "The cell has Zr₁₆S₃₂ and one adatom, in 14.71 × 14.71 Å at 60°, and is 18.4 Å high. The sheet is free-standing, with no atom held, and its unstrained r²SCAN+rVV10 lattice constant is 3.678 Å. The clean slab was relaxed in each semilocal method, also from one random shake, which found nothing lower by over 0.02 eV.", "method": {"r²SCAN+rVV10": "Plane-wave PAW in the DFT code, with a cutoff of 450 eV (the middle of a smooth one), 2 × 2 k-points centred on Γ, Gaussian smearing of 0.01 eV extrapolated to zero, and a dipole correction. Spin is collinear, with a free moment. Each site and saddle is converged to 0.03 eV/Å on DFT's own forces, and each saddle's DFT curvature along its path is negative or nearly zero, unless a doubt says otherwise. Forces had an SCF tolerance of 1e-6 eV an atom, which is looser than the default. Each energy had the default, and the program's search for lower electronic states.", "rev-vdW-DF2": "Converged in the same way at its own lattice constant (-0.4%), with a cutoff of 420 eV. Its points began at r²SCAN+rVV10's, and it had no search of its own for other sites or paths.", "PBEsol": "Converged in the same way at its own lattice constant (-1.2%), with a cutoff of 420 eV. Its points began at r²SCAN+rVV10's, and it had no search of its own for other sites or paths.", "HSE06+D3(BJ)": "Single points on r²SCAN+rVV10's structures, at 420 eV, with the search for lower electronic states. D3 has its published weights, under which its coefficients can jump along a path, so the barriers are HSE06's without it. Only each route's highest saddle was repeated.", "search": "The learned potential PET-MAD-S v1.6.0 and then PET-OMat-S v1.0.0, corrected to this case's 12 r²SCAN+rVV10 points, proposed the structures. From 8 unlike places it found 2 sites and traced 2 paths between sites. Exchange with the surface's atoms isn't covered. Every energy here is DFT's, but which sites a saddle joins, and the stability of each point in other directions, rest on that corrected potential.", "left_out": "The energies have no zero-point or thermal part, and no spin–orbit coupling. The cell is neutral, and the surface has no defects but those named."}, "known_errors": ["Against 87 measured barriers on flat faces, mostly of metals, r²SCAN+rVV10's median error is 26% (0.08 eV), more often too high than too low, which misses our mark of 20%. Between cases that share an adatom or a substrate and differ by over 0.1 eV, it has the right order in 169 of 186 pairs, with a mean error of 47% of the mean difference. The measurements have errors too, and those of different laboratories sometimes differ severalfold. Only 9 of them aren't on metals (Ge(001), Si(001), TiO2(110), graphene), and there the median error is 31% (0.09 eV), or 26% in PBEsol.", "Against 26 measured adsorption energies of metal atoms, nearly all on metals, r²SCAN+rVV10's median error is 26% (0.53 eV; always guessing the measured median gives 15%), and it binds too strongly in 21. That misses our mark of 10%.", "A harder search from other starts, begun on another potential, was made for 10 random cases of this sort. It changed 1 of 8 barriers by over 0.03 eV (+0.03 eV), and 1 more had a value in only one of the searches. Rearranged structures are only met by chance, and it met one over 0.1 eV below the usual search's lowest in none of those cases. In one its lowest site was 0.4 eV (15%) higher.", "In 5 random cases on sheets, a wider cell changed barriers by a mean of 0.01 eV (2% of their mean size) and at most 0.02 eV, and adsorption energies by a mean of 0.03 eV (1% of their mean size) and at most 0.08 eV. In 1 case the larger cell gave no barrier."], "meanings": "An adsorption energy is from the clean slab and the free atom, and is negative where the atom binds. A barrier for hopping is the highest saddle on the lowest route that was found from the adatom's lowest site to a copy of it, less that site's energy. A structure counts as rearranged, and not as a site, if an atom of the slab has left its place, or if the adatom lies over 2 Å below where it would touch the slab from above (by covalent radii).", "doubts": ["Some of these results are doubtful; see the notes after them."], "energies_eV": {"barrier for hopping, in the easiest direction": {"r²SCAN+rVV10": 0.455, "rev-vdW-DF2": 0.42, "PBEsol": 0.459, "HSE06": 0.458}, "adsorption energy": {"r²SCAN+rVV10": -2.491, "rev-vdW-DF2": -2.77, "PBEsol": -3.102, "HSE06+D3(BJ)": -2.391}}, "agreement_between_methods": ["The barrier for hopping spans 0.039 eV among these 4 methods, or 9% of their mean size.", "The adsorption energy spans 0.711 eV among these 4 methods, or 26% of their mean size.", "They agree on the sign of each energy that more than one of them gives."], "rates_per_second": {"about": "At 25, 100, 250 and 400 °C, for crossing one copy of that saddle from the site that its barrier counts from, by transition-state theory with no tunnelling or recrossing. Every method takes r²SCAN+rVV10's prefactors, which treat the adatom alone, on a held slab, as a quantum harmonic oscillator. The prefactors haven't been checked against measurements, and an error of 0.1 eV in a barrier changes a rate 49-fold at 25 °C and 5.6-fold at 400 °C.", "hopping, in the easiest direction": {"prefactor": "2.4e12, 2.4e12, 2.4e12, 2.4e12 (from vibrations of 2.8, 2.8 and 4.4 THz at the site, and 3.5 and 4.2 THz across the saddle)", "r²SCAN+rVV10": "4.9e4, 1.7e6, 9.9e7, 9.4e8", "rev-vdW-DF2": "1.9e5, 5.1e6, 2.2e8, 1.7e9", "PBEsol": "4.2e4, 1.5e6, 9.1e7, 8.7e8", "HSE06": "4.4e4, 1.6e6, 9.3e7, 8.9e8", "fastest_over_slowest": "4.6, 3.4, 2.4, 2"}}, "routes_in_r²SCAN+rVV10": {"barrier for hopping, in the easiest direction": "Routes of this height span the whole plane. On the corrected potential one of them has 2 moves, of 2.1 and 2.1 Å, and advances by (-1.8, 3.2) Å."}, "sites_and_saddles_in_r²SCAN+rVV10": {"lowest site": {"place": "the site above Zr", "nearest_neighbours_A": "1 S at 2.60, 2 S at 2.61, 1 Zr at 3.38", "height_over_the_clean_slab's_outermost_atom_A": 1.57, "most_displaced_atom_of_the_slab": "Zr, by 0.38 Å", "adatom's_Bader_charge_e": 1.1, "adatom's_Hirshfeld_moment_muB": 0.01, "cell's_moment_muB": 0.5, "atoms_around_the_adatom_A": "Sn 0.00 0.00 0.00; S 0.00 -2.04 -1.62; S -1.77 1.02 -1.62; S 1.77 1.02 -1.62; Zr 0.00 0.00 -3.38; S 3.64 -2.10 -1.54; S -3.64 -2.10 -1.54; S 0.00 4.21 -1.54"}, "saddle of the hop": {"energy_over_the_lowest_site_eV": 0.455, "place": "0.9 Å from the site above a chalcogen of the lower plane", "nearest_neighbours_A": "2 S at 2.52, 1 S at 3.34, 1 Zr at 3.58", "height_over_the_clean_slab's_outermost_atom_A": 1.64, "most_displaced_atom_of_the_slab": "Zr, by 0.26 Å", "adatom's_Bader_charge_e": 1.1, "adatom's_Hirshfeld_moment_muB": 0.0, "adatom's_rough_share_of_the_motion_along_the_path": 0.93, "atoms_around_the_adatom_A": "Sn 0.00 0.00 0.00; S 1.83 -0.14 -1.72; S -1.83 -0.14 -1.72; S 0.00 2.91 -1.63; Zr 0.00 -1.28 -3.34; S 0.00 -3.21 -1.65"}, "other site 1": {"energy_over_the_lowest_site_eV": 0.133, "place": "the site above a chalcogen of the lower plane", "nearest_neighbours_A": "3 S at 2.59, 3 Zr at 3.83", "height_over_the_clean_slab's_outermost_atom_A": 1.55, "most_displaced_atom_of_the_slab": "Zr, by 0.17 Å", "adatom's_Bader_charge_e": 1.17, "adatom's_Hirshfeld_moment_muB": 0.0, "cell's_moment_muB": 0.5, "atoms_around_the_adatom_A": "Sn 0.00 0.00 0.00; S 1.80 -1.04 -1.55; S 0.00 2.08 -1.55; S -1.80 -1.04 -1.55; Zr 1.89 1.09 -3.14; Zr 0.00 -2.18 -3.15; Zr -1.89 1.09 -3.15"}}, "clean_surface": {"band_edges_on_a_Γ_centred_3x3_mesh_from_the_vacuum_eV": {"r²SCAN+rVV10": [-6.8, -5.26], "HSE06+D3(BJ)": [-7.11, -5.08]}, "the_same_at_the_k_points_of_the_adatom's_runs,_which_can_miss_the_edges": {"r²SCAN+rVV10": [-6.8, -5.27], "HSE06+D3(BJ)": [-7.11, -5.08]}}, "free_atom": {"moment_muB": {"r²SCAN+rVV10": 2.0, "rev-vdW-DF2": 2.0, "PBEsol": 2.0, "HSE06+D3(BJ)": 2.0}, "has_fractional_occupations_in": ["rev-vdW-DF2", "PBEsol"]}, "notes_on_the_results": {"doubts": ["In r²SCAN+rVV10 the lowest site, saddle of the hop and other site 1 have partly filled or nearly touching levels, so the energy and moment there may depend on the cell and the k-mesh, and no polaron was sought.", "For the lowest site, the program warned in HSE06+D3(BJ) of excitonic instability.", "For the lowest site, the program warned in HSE06+D3(BJ) that the state's uneven filling of the k-points may be an artefact of exact exchange.", "In HSE06+D3(BJ) the lowest site and saddle of the hop have partly filled or nearly touching levels, so the energy and moment there may depend on the cell and the k-mesh, and no polaron was sought."]}, "run_times": ["r²SCAN+rVV10 scan of a sheet's lattice constant in the DFT code (3 atoms): 15 s on 8 vCPUs (AMD EPYC).", "r²SCAN+rVV10 relaxation of a clean slab (48 atoms): 91 s on 16 vCPUs (AMD EPYC).", "search for sites and paths on the learned potential PET-MAD-S v1.6.0 (49 atoms): 55 s on 8 vCPUs (Intel Xeon).", "r²SCAN+rVV10 single points that steer the search in the DFT code, 3 runs (49 atoms): 14 to 16 s each on one H100.", "search for sites and paths on the learned potential PET-OMat-S v1.0.0, corrected to the DFT points so far, 3 runs (49 atoms): 70 to 79 s each on 8 vCPUs (AMD EPYC, Intel Xeon).", "r²SCAN+rVV10 points that settle a minimum, and its search for lower states, in the DFT code, 2 runs (49 atoms): 32 to 40 s each on one H100.", "r²SCAN+rVV10 points that settle a saddle, and its search for lower states, in the DFT code (49 atoms): 46 s on one H100.", "r²SCAN+rVV10 single point of a clean slab, with the search for lower states, in the DFT code (48 atoms): 91 s on 16 vCPUs (AMD EPYC).", "r²SCAN+rVV10 states of a free atom in the DFT code (1 atoms): 148 s on 8 vCPUs (AMD EPYC).", "r²SCAN+rVV10 single point of a clean slab, for its band edges, in the DFT code (48 atoms): 8 s on one H200.", "r²SCAN+rVV10 single points for the adatom's vibrations in the DFT code, 2 runs (49 atoms): 22 to 29 s each on one H100.", "rev-vdW-DF2 scan of a sheet's lattice constant in the DFT code (3 atoms): 20 s on 8 vCPUs (AMD EPYC).", "rev-vdW-DF2 relaxation of a clean slab, 2 runs (48 atoms): 13 to 60 s each on 16 vCPUs (AMD EPYC).", "rev-vdW-DF2 single point of a clean slab, with the search for lower states, in the DFT code (48 atoms): 45 s on 16 vCPUs (AMD EPYC).", "rev-vdW-DF2 states of a free atom in the DFT code (1 atoms): 54 s on 8 vCPUs (AMD EPYC).", "rev-vdW-DF2 points that settle a minimum, and its search for lower states, in the DFT code, 2 runs (49 atoms): 26 to 41 s each on one H100.", "rev-vdW-DF2 points that settle a saddle, and its search for lower states, in the DFT code (49 atoms): 37 s on one H100.", "PBEsol scan of a sheet's lattice constant in the DFT code (3 atoms): 11 s on 8 vCPUs (AMD EPYC).", "PBEsol relaxation of a clean slab, 2 runs (48 atoms): 12 to 39 s each on 16 vCPUs (AMD EPYC).", "PBEsol single point of a clean slab, with the search for lower states, in the DFT code (48 atoms): 30 s on 16 vCPUs (AMD EPYC).", "PBEsol states of a free atom in the DFT code (1 atoms): 70 s on 8 vCPUs (AMD EPYC).", "PBEsol points that settle a minimum, and its search for lower states, in the DFT code, 2 runs (49 atoms): 24 to 38 s each on one H100.", "PBEsol points that settle a saddle, and its search for lower states, in the DFT code (49 atoms): 65 s on one H100.", "HSE06+D3(BJ) single point of a clean slab, with the search for lower states, in the DFT code (48 atoms): 27 s on one H200.", "HSE06+D3(BJ) states of a free atom in the DFT code (1 atoms): 107 s on 8 vCPUs (AMD EPYC).", "HSE06+D3(BJ) single point of a clean slab, for its band edges, in the DFT code (48 atoms): 14 s on one H200.", "HSE06+D3(BJ) single points, with the search for lower states, in the DFT code (49 atoms): 71 s on one H100."]}